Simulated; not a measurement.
{"formula": "BaIn3Al", "space_group": "I4mm", "property": "electric field gradients and quadrupole couplings", "method": {"name": "r²SCAN", "program": "dft", "known_error": "In our tests on 74 crystals, 83 quadrupole couplings of various elements lay typically 10% from the measured ones, and within 25% four times in five, though small ones can be far off."}, "notes": ["The gradients are for atoms at rest. Vzz is the tensor's principal value of largest size. A coupling is the size of eQVzz/h, for the isotope's tabulated quadrupole moment Q (Stone, IAEA, INDC(NDS)-0833, 2021). A site's number counts its element's sites in the structure's order.", "Spin–orbit coupling is left out, which can move the gradients at and beside In. In our tests it moved some heavy elements' by next to nothing, and Bi's in Bi₂Se₃ by over half.", "At Ba, In1 and In2, a coarser mesh of k-points may change the gradient by up to a quarter, or by 0.04 × 10²¹ V/m² where it is small."], "structure": {"cell": {"a": 4.915, "c": 11.739}, "sites": [["Ba", "2a", 0, 0, 0], ["In", "2a", 0, 0, 0.3903], ["In", "4b", 0, 0.5, 0.2457], ["Al", "2a", 0, 0, 0.6222]], "relaxed_in": "r²SCAN", "starting_structure": "a calculated one from the Alexandria database"}, "values": {"sites": {"Ba": {"Vzz_1e21_V_per_m2": 3.06, "asymmetry": 0.0, "isotope": "137Ba", "quadrupole_coupling_size_MHz": 17.4, "highest_NQR_line_MHz": 8.72}, "In1": {"Vzz_1e21_V_per_m2": -5.3, "asymmetry": 0.0, "isotope": "115In", "quadrupole_coupling_size_MHz": 99.0, "highest_NQR_line_MHz": 16.5}, "In2": {"Vzz_1e21_V_per_m2": -10.4, "asymmetry": 0.46, "isotope": "115In", "quadrupole_coupling_size_MHz": 194, "highest_NQR_line_MHz": 31.8}, "Al": {"Vzz_1e21_V_per_m2": -0.5, "asymmetry": 0.0, "Vzz_axis": "along c (towards a neighbouring In)", "isotope": "27Al", "quadrupole_coupling_size_MHz": 1.76, "highest_NQR_line_MHz": 0.527}}}, "ground_state": {"method": "r²SCAN", "program": "dft", "energy_above_hull_meV_per_atom": 1, "magnetic_order": "none"}, "notes_on_the_results": {"notes": ["By Löwdin's projections, Al's p orbital along the axis of Vzz holds 0.74 electrons, and the two across it 0.72 each on average. These counts move charge from anions to cations, so they compare only between sites with like neighbours, and to about 0.03 electron. In our tests an imbalance of under 0.2 electron followed the gradient poorly."]}, "run_times": {"this_property": ["r²SCAN single point with electric field gradients (5 atoms, 3,087 k-points): 14 s on 16 vCPUs (AMD EPYC).", "r²SCAN single point with electric field gradients (5 atoms, 1,600 k-points): 25 s on 4 vCPUs (AMD EPYC).", "r²SCAN single point (5 atoms, 600 k-points): 17 s on 4 vCPUs (AMD EPYC).", "Together these used 6.5 vCPU-minutes."]}}